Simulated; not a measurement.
{"formula": "TaW", "space_group": "Cm", "property": "surface energy and work function", "of": {"face": "(1 0 0)", "terminations": ["TaW, with 2 W at 1.55 Å beneath it as cut", "2 Ta, with 2 W at 1.62 Å beneath it as cut"]}, "method": {"name": "r²SCAN on a slab", "program": "dft", "known_error": "In our r²SCAN tests, work functions were 0.2 eV too low on average and up to 0.7 (37 faces of 16 crystals), and five elements' mean surface energies within 21% of measurement; compounds' are untested."}, "notes": ["The surface stress is rough: in our test on one face of a metal, it went from 0.8 to 1.9 N/m with the mesh and the thickness.", "The cut breaks 33.7 Ta–W (2.83 to 3.32 Å), 19.3 Ta–Ta (2.86 Å) and 4.8 W–W (3.32 Å) bonds per nm², for the two new faces together.", "The slab's two sides differ, so its energy and stress are their means, and any pair of numbers is in the order of the terminations.", "The slab is bare and stoichiometric. A learned potential (PET-OMat) chose its cut and starting positions, from which r²SCAN relaxed it, with its middle held. A reconstruction may have been missed, and no other thickness was tried.", "The values leave out spin–orbit coupling."], "values": {"mean_surface_energy_J_per_m2": 3.45, "work_function_eV": [4.05, 4.1], "mean_tensile_surface_stress_averaged_over_directions_N_per_m": 2.2, "outer_atoms_move_out_from_slab_middle_A": [{"W": -0.18, "Ta": -0.05}, {"Ta": -0.1}]}, "structure": {"cell": {"a": 10.266, "b": 3.217, "c": 6.451, "beta": 108.47}, "sites": [["Ta", "2a", 0, 0, 0], ["Ta", "2a", 0.0006, 0, 0.4938], ["Ta", "2a", 0.3249, 0, 0.659], ["W", "2a", 0.3265, 0, 0.1595], ["W", "2a", 0.6661, 0, 0.8334], ["W", "2a", 0.6676, 0, 0.3266]], "relaxed_in": "r²SCAN", "starting_structure": "a calculated one from the Alexandria database", "slab": {"atoms": 18, "thickness_A": 14.6, "surface_cell": {"a": 3.22, "b": 6.45, "gamma": 90.0}}}, "ground_state": {"method": "r²SCAN", "program": "dft", "energy_above_hull_meV_per_atom": 13, "magnetic_order": "none"}, "notes_on_the_results": {"notes": ["The remaining notes are on the crystal's structure and ground state.", "The crystal lies 13 meV per atom above another structure of this formula, one from OQMD in space group Imma."]}, "run_times": {"this_property": ["The learned potential PET-OMat, first guess at the structure, which DFT may not use (6 atoms): 11 s on 4 vCPUs (AMD EPYC).", "The learned potential PET-OMat, screening and relaxations of candidate slabs, 3 runs (at most 112 atoms): from 34 s (1 face) to 1.8 min (14 faces) on 16 vCPUs (AMD EPYC), summing to 3.0 min.", "r²SCAN relaxation in a fixed cell, 3 runs (cell with vacuum, 6 steps): from 57 s (18 atoms, 72 k-points) to 2.5 min (30 atoms, 35 k-points) on 16 vCPUs (Intel Xeon), summing to 4.6 min.", "r²SCAN single point, 6 runs: from 33 s (18 atoms, 153 k-points, cell with vacuum) to 1.9 min (30 atoms, 77 k-points, cell with vacuum) on 16 vCPUs (Intel Xeon), summing to 6.6 min.", "Together these used 3.8 vCPU-hours.", "These runs were for 3 cuts of its faces together."]}}